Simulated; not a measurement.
{"formula": "LaSeF", "space_group": "P6_3/mmc", "property": "band gap", "method": {"name": "HSE06, without phonons or spin–orbit coupling, but for the values that name the coupling", "program": "dft", "known_error": "In our tests on 150 semiconductors to which it gave 1 to 4 eV, HSE06 missed the measured gap by 0.3 eV on average, and was up to about 1 eV too narrow in ionic ones."}, "notes": ["The change that spin–orbit coupling makes to the gap is from HSE06 made self-consistent with it.", "In our tests on 16 gaps under 4 eV, HSE06 with the coupling was 0.2 eV narrower than measured on average, and it can be 1 eV narrower in an ionic crystal."], "caution": "The crystal's structure or ground state is in some doubt; see the notes after the results.", "values": {"band_gap_eV": 2.62, "gap_type": "direct", "valence_top_at": "Γ", "conduction_bottom_at": "Γ", "least_direct_gap_eV": 2.62, "band_gap_with_spin_orbit_eV": 2.47, "least_direct_gap_with_spin_orbit_eV": 2.47}, "measured": ["Measured: band gap 2.81 eV (powder, diffuse reflectance)."], "structure": {"cell": {"a": 4.223, "c": 8.246}, "sites": [["La", "2c", "1/3", "2/3", 0.25], ["Se", "2a", 0, 0, 0], ["F", "2d", "1/3", "2/3", 0.75]], "relaxed_in": "r²SCAN", "starting_structure": "a calculated one from the Materials Project"}, "ground_state": {"method": "r²SCAN", "program": "dft", "energy_above_hull_meV_per_atom": 0, "band_gap_eV": 2.14, "magnetic_order": "none"}, "notes_on_the_results": {"notes": ["The remaining notes are on the crystal's structure and ground state.", "Only estimates put some other structures of this formula higher, so one may still be lower. They rest partly on a stored DFT result in the DFT code's r²SCAN+D4, shifted by a fit to the scale of the DFT code's r²SCAN, and partly on structures that a learned potential relaxed, and DFT didn't."]}, "run_times": {"this_property": ["HSE06 single point (6 atoms, 108 k-points): 13 s on 16 vCPUs (AMD EPYC).", "r²SCAN+SOC single point with band energies (6 atoms, 75 k-points, with a search for the band edges): 12 s on 16 vCPUs (AMD EPYC).", "HSE06+SOC single point (6 atoms, 108 k-points): 70 s on 16 vCPUs (AMD EPYC).", "Together these used 25 vCPU-minutes."]}}